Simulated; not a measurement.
{"formula": "CaCo2(PO4)2", "space_group": "P-1", "property": "magnetic ground state among collinear orders", "method": {"name": "r²SCAN+U (U = 2.3 eV on Co)", "program": "dft", "known_error": "On oxides and halides with a U in our tests, it told rightly whether a magnet has a net moment or is an antiferromagnet in 158 of 184, missed measured ordered moments by 0.3 μB on average, and gave an order to 10 of 11 that really have none. Its competing phases and elements may have used any of our builds. Put on one zero, their energies agreed within 0.13 meV per atom in nine of ten, but about one magnetic run in fifty ended in another state."}, "notes": ["The moments are spins alone, and a site's is that within a sphere whose radius is about 0.4 of its atom's shortest bond.", "A label such as Co1 counts that element's sites, in the structure's order.", "In our tests on oxides, the gap in r²SCAN with a U missed measured ones by 0.5 eV on average, and was about as often too wide as too narrow."], "caution": "Some of these results are doubtful; see the notes after them.", "structure": {"cell": {"a": 4.979, "b": 8.469, "c": 8.99, "alpha": 113.88, "beta": 102.62, "gamma": 94.56}, "sites": [["Ca", "2i", 0.2252, 0.2327, 0.0563], ["Co", "2i", 0.1582, 0.4203, 0.7153], ["Co", "2i", 0.3742, 0.1088, 0.4128], ["P", "2i", 0.1114, 0.7831, 0.696], ["P", "2i", 0.3149, 0.7059, 0.1772], ["O", "2i", 0.0073, 0.381, 0.2891], ["O", "2i", 0.0067, 0.3313, 0.8558], ["O", "2i", 0.0341, 0.9418, 0.8278], ["O", "2i", 0.0543, 0.2272, 0.4785], ["O", "2i", 0.3826, 0.7516, 0.0421], ["O", "2i", 0.4263, 0.7944, 0.71], ["O", "2i", 0.4353, 0.8667, 0.3549], ["O", "2i", 0.4345, 0.5499, 0.1948]], "relaxed_in": "r²SCAN+U (U = 2.3 eV on Co)", "starting_structure": "a guess, made by putting other elements into another crystal's structure, and relaxing or resizing it with learned potentials"}, "values": {"magnetic_order": "ferrimagnetic", "kind_of_order_is_decided_in_this_method": true, "net_moment_μB_per_formula_unit": 0.0, "site_moments_μB": {"Co1": 2.52, "Co2": -2.55, "O2": 0.04, "O7": -0.07}, "list_of_orders": [{"order": "spins opposed in none of the Co2–Co2 pairs at 3.05 Å, all of the Co1–Co2 pairs at 3.38 Å, none at 4.18 Å and none of the Co1–Co1 pairs at 5.07 Å", "energy_meV_per_magnetic_atom": -2.0}, {"order": "spins opposed in none of the Co2–Co2 pairs at 3.05 Å, all of the Co1–Co2 pairs at 3.38 Å, none at 4.18 Å and all of the Co1–Co1 pairs at 5.07 Å", "energy_meV_per_magnetic_atom": -2.0}, {"order": "spins opposed in none of the Co2–Co2 pairs at 3.05 Å, all of the Co1–Co2 pairs at 3.38 Å and all at 4.18 Å", "energy_meV_per_magnetic_atom": -1.5}, {"order": "the ground state's order (spins opposed in none of the Co2–Co2 pairs at 3.05 Å, all of the Co1–Co2 pairs at 3.38 Å and all at 4.18 Å)", "energy_meV_per_magnetic_atom": -1.5}, {"order": "parallel spins", "energy_meV_per_magnetic_atom": 0}, {"order": "spins opposed in all of the Co2–Co2 pairs at 3.05 Å, all of the Co1–Co2 pairs at 3.38 Å and none at 4.18 Å", "energy_meV_per_magnetic_atom": 0.4}]}, "ground_state": {"method": "r²SCAN+U", "program": "dft", "energy_above_hull_meV_per_atom": 0}, "notes_on_the_results": {"notes": ["By their coarse meshes of k-points, the list's energies can be several meV off.", "Its opposed Co moments are equal, as in an antiferromagnet, and it counts as ferrimagnetic only because no symmetry relates their sites. Spins are parallel out to 3.05 Å, and opposed in all of the Co1–Co2 pairs at 3.38 Å and in all at 4.18 Å.", "No state is clearly lower than this one, of those found from 35 collinear starts. The list's distances and energies, per Co, are from rougher runs with fewer k-points, on the structure relaxed from parallel spins. With the full k-points, and relaxed only where that promised a gain, this state lies 1.5 meV per Co below parallel spins. Relaxing this order promised next to no gain, so its structure is the one to which the parallel start relaxed. The list leaves out further states, from −0.9 up.", "The electrons with a U may settle in several states, and this is the lowest that a search found in this cell."]}}